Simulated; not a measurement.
{"formula": "Cu3AlSe4", "space_group": "I-42m", "property": "electric field gradients and quadrupole couplings", "method": {"name": "r²SCAN", "program": "dft", "known_error": "In our tests on 74 crystals, 83 quadrupole couplings of various elements lay typically 10% from the measured ones, and within 25% four times in five, though small ones can be far off."}, "notes": ["The gradients are for atoms at rest. Vzz is the tensor's principal value of largest size. A coupling is the size of eQVzz/h, for the isotope's tabulated quadrupole moment Q (Stone, IAEA, INDC(NDS)-0833, 2021). A site's number counts its element's sites in the structure's order."], "caution": "Some of these results are doubtful; see the notes after them.", "structure": {"cell": {"a": 5.489, "c": 11.127}, "sites": [["Cu", "2a", 0, 0, 0], ["Cu", "4d", 0, 0.5, 0.25], ["Al", "2b", 0, 0, 0.5], ["Se", "8i", 0.2482, 0.2482, 0.1256]], "relaxed_in": "r²SCAN", "starting_structure": "a calculated one from the Alexandria database"}, "values": {"sites": {"Cu1": {"Vzz_1e21_V_per_m2": -0.76, "asymmetry": 0.0, "Vzz_axis": "along c", "isotope": "63Cu", "quadrupole_coupling_size_MHz": 4.04, "highest_NQR_line_MHz": 2.02}, "Cu2": {"Vzz_1e21_V_per_m2": 0.33, "asymmetry": 0.0, "Vzz_axis": "along c", "isotope": "63Cu", "quadrupole_coupling_size_MHz": 1.77, "highest_NQR_line_MHz": 0.886}, "Al": {"Vzz_1e21_V_per_m2": -0.08, "asymmetry": 0.0, "isotope": "27Al", "quadrupole_coupling_size_MHz": 0.296, "highest_NQR_line_MHz": 0.089}, "Se": {"Vzz_1e21_V_per_m2": 3.68, "asymmetry": 0.57}}}, "ground_state": {"method": "r²SCAN", "program": "dft", "energy_above_hull_meV_per_atom": 3, "magnetic_order": "none"}, "notes_on_the_results": {"notes": ["By Löwdin's projections, Cu1's d orbitals hold 9.69 electrons, and dxy + dx²−y² − (dxz + dyz)/2 − dz² is −0.03, with z along the axis of Vzz; Cu2's d orbitals hold 9.68 electrons, and dxy + dx²−y² − (dxz + dyz)/2 − dz² is +0.03, with z along the axis of Vzz. These counts move charge from anions to cations, so they compare only between sites with like neighbours, and to about 0.03 electron. A positive imbalance makes Vzz more positive, but uneven p orbitals, which aren't counted, often outweigh it.", "At Al and Se, a coarser mesh of k-points may change the gradient by up to a quarter, or by 0.04 × 10²¹ V/m² where it is small."]}, "run_times": {"this_property": ["r²SCAN single point with electric field gradients (8 atoms, 15×15×15 k-mesh): 29 s on 16 vCPUs (AMD EPYC).", "r²SCAN single point with electric field gradients (8 atoms, 1,024 k-points): 47 s on 4 vCPUs (AMD EPYC).", "r²SCAN single point (8 atoms, 600 k-points): 40 s on 4 vCPUs (AMD EPYC).", "Together these used 14 vCPU-minutes."]}}